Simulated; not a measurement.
{"formula": "Rh5Sn", "space_group": "Cmmm", "property": "optical response and colour of a metal", "method": {"name": "r²SCAN", "program": "dft", "known_error": "In our tests on 21 metals, its reflectance near 633 nm missed the measured one by 4 percentage points in the median, but by 19 to 28 in copper, TiN and AuAl₂, and in an earlier test by 38 in VN."}, "notes": ["The spectrum is that of independent particles, without local fields or spin–orbit coupling. The free electrons' damping isn't calculated, but taken as 0.1 eV. The transitions between bands are smeared by 0.1 eV, and their lifetimes, which would smooth peaks and dips, are left out.", "A reflectance is a flat surface's at normal incidence, and the colour is that of its mirror reflection in daylight. They and ε are means over polarisations. The film is free-standing and has that mean ε, and the sunlight is AM1.5G. The sphere is far smaller than the wavelength, and a value for a range is a mean over photon energy.", "The lowest plasmon is taken as the first energy at which ε₁ rises through zero with an ε₂ under 2, or under 5 if that zero is sharp. The strongest peak of energy loss can lie far higher. Over 8 eV ε₁ often grazes zero, so the plasmon can be many eV wide, and another zero could have counted. Its energy hasn't been tested against measurement."], "structure": {"cell": {"a": 3.874, "b": 11.639, "c": 3.894}, "sites": [["Rh", "2a", 0, 0, 0], ["Rh", "4i", 0, 0.328, 0], ["Rh", "4j", 0, 0.1698, 0.5], ["Sn", "2c", 0.5, 0, 0.5]], "relaxed_in": "r²SCAN", "starting_structure": "a calculated one from the Alexandria database"}, "values": {"unscreened_plasma_energy_of_free_electrons_eV": 4.55, "least_unscreened_plasma_energy_over_polarisations_eV": 3.48, "polarisation_of_plasmon_and_onset": "along a", "lowest_plasmon_eV": 21.66, "interband_onset_eV": null, "reflectance_percent": {"450 nm": 67, "550 nm": 68, "633 nm": 71, "650 nm": 72}, "permittivity_at_633_nm": {"ε1": -17, "ε2": 28}, "interband_ε2": {"0.5 eV": 118, "0.75 eV": 99, "1 eV": 73, "1.25 eV": 65, "1.5 eV": 46, "2 eV": 27, "3 eV": 16, "5 eV": 5.7}, "plasmonic_quality_−ε1/ε2_at_633_nm": 0.59, "colour_CIELAB": {"L*": 86, "a*": 1, "b*": 2, "C*": 2}, "sunlight_absorbed_by_an_opaque_piece_percent": 27, "daylight_through_a_10_nm_film_percent": 15, "width_of_hyperbolic_range_eV": 0.0, "absorption_of_a_small_sphere_in_water_um2_per_um3": {"400 to 700 nm": 11, "700 to 1350 nm": 2.4}, "mean_interband_ε2_from_800_to_2500_nm": 78}, "ground_state": {"method": "r²SCAN", "program": "dft", "energy_above_hull_meV_per_atom": 36, "magnetic_order": "none"}, "notes_on_the_results": {"notes": ["The DFT code found the electrons' ground state again for the spectrum, with its own PAW datasets, at the structure that an earlier build had relaxed. The spectrum's ε₁ includes, at each photon energy, the part from the empty bands above those that are summed, and from the atoms' cores where their datasets allow that.", "The free electrons' plasma energy is 4.55 eV (5.0 along a, 3.5 along b and 5.0 along c). The plasmon is given for light polarised along a, where the crystal conducts best. That polarisation's ε₁ first rises through zero at 8.55 eV, but with an ε₂ of 3.2 that is too damped to count as a plasmon. With such a loss a zero counts only if its width is under a fifth of its energy, and this one's width is 6.56 eV. The lowest zero that is sharp, or has little loss, is the plasmon at 21.66 eV.", "For light polarised along a, the ε₂ of the transitions between bands is already over 1 at 0.3 eV, the lowest energy that is looked at, so no onset is given. A clear window, in which it stays under 1 just above the plasmon, is looked for only where the plasmon lies under 5 eV.", "At 633 nm, depending on the polarisation, it reflects 74% along a, 67% along b and 73% along c, a contrast of 6 points by the unrounded values.", "The absorption of a small sphere of it in water has no strong, clear peak between 0.5 and 5 eV, but rises to 92 μm² per μm³ by 5 eV. The sphere's plasmon needs ε₁ near −3.5 and a small ε₂.", "From 0.45 eV to 0.84 eV, ε₁ is negative for one polarisation and positive for another. But to count as hyperbolic it has to be larger in size than ε₂ in both, and no such range is 0.05 eV wide. Within that stretch it comes nearest at 0.60 eV, where ε is −60 + 125i along a, 24 + 112i along b and −57 + 128i along c.", "ε₁ only grazes zero at the plasmon of 21.66 eV, so a small change in ε₁ would remove that crossing. At energies just above the plasmon it stays under 0.02, and it turns negative again at 21.75 eV. Its widest positive stretch after that is from 23.32 eV to the spectrum's end, at 24.00 eV."]}, "run_times": {"this_property": ["r²SCAN single point with independent-particle optics (6 atoms, 672 k-points, 55 empty bands, k·p interpolation between 336 of the k-points): 21 s on 16 vCPUs (Intel Xeon)."]}}